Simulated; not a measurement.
{"formula": "CsSiH5", "space_group": "Imma", "property": "spin–orbit splittings at the band edges", "method": {"name": "r²SCAN with spin–orbit coupling", "program": "dft", "known_error": "In our tests on 11 semiconductors with no atom heavier than tellurium, r²SCAN's split-off energies were typically 5% under the measured ones (in Carrier and Wei, arXiv:cond-mat/0403409), while its gaps are usually too narrow, and its spin splittings have had only one test against measurement (Sakano et al., arXiv:1205.3005)."}, "notes": ["The bands, and so the gap, were made self-consistent with spin–orbit coupling, with no atom moved.", "The crystal has an inversion, which with time reversal keeps every level twofold, so no band's spins are split.", "Coordinates of k are in the reciprocal axes of the conventional cell.", "The remaining notes are on the crystal's structure and ground state.", "The gap in r²SCAN is typically 20 to 30% too narrow, by our tests."], "values": {"r²SCAN_gap_without_the_coupling_eV": 2.54, "r²SCAN_gap_with_the_coupling_eV": 2.54, "valence_top_at": "near k = (0.53, 0, 0)", "conduction_bottom_at": "zone-boundary point k = (0, 1, 0)", "valence_spin_splitting_meV": 0, "valence_spin_splitting_coefficient_α_eV_Å": 0, "conduction_spin_splitting_meV": 0, "conduction_spin_splitting_coefficient_α_eV_Å": 0}, "structure": {"cell": {"a": 5.283, "b": 10.068, "c": 7.841}, "sites": [["Cs", "4a", 0, 0, 0], ["Si", "4e", 0, 0.25, 0.4045], ["H", "4c", 0.25, 0.25, 0.25], ["H", "8h", 0, 0.0983, 0.3736], ["H", "8i", 0.2154, 0.25, 0.5375]], "relaxed_in": "r²SCAN", "starting_structure": "a calculated one from the Alexandria database"}, "ground_state": {"method": "r²SCAN", "program": "dft", "energy_above_hull_meV_per_atom": 45, "magnetic_order": "none"}, "notes_on_the_results": {"notes": ["Without the coupling, neither edge is a threefold level that lies clear of the other bands, so no split-off energy is given."]}, "run_times": {"this_property": ["r²SCAN+SOC single point with band energies (14 atoms, 45 k-points, with a search for the band edges over many further k-points): 13 s on 16 vCPUs (Intel Xeon)."]}}